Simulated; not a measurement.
{"formula": "Ti2O3", "space_group": "Immm", "property": "Bader charges", "method": {"name": "r²SCAN+U (U = 1.4 eV on Ti), with Bader's analysis of the density", "program": "our DFT code", "known_error": "In our tests on over 100 crystals, our DFT code's and VASP's mean charges of an element differed by 0.01 e in the median, and by about 0.3 e at most, in perchlorates, where our DFT code's match a calculation with all the electrons."}, "notes": ["A Bader charge is not an oxidation state: in a salt it's usually smaller, and in an alloy it also counts how the atoms share the space.", "Our own script averages the atoms' charges, and gives any maximum of the density on a bond between two like atoms of a non-metal or metalloid to those atoms.", "The remaining notes are on the crystal's structure and ground state.", "r²SCAN+U can choose the wrong magnetic order, or give one to a crystal that really has none.", "A U can give moments to a compound with one d electron that really has none, as it does the metal SrVO₃, and VO₂, whose ions really pair."], "values": {"mean_charges_e": {"Ti": 2.03, "O": -1.36}, "mean_basin_volumes_Å3": {"Ti": 8.2, "O": 13.4}}, "structure": {"cell": {"a": 3.062, "b": 3.835, "c": 9.599}, "sites": [["Ti", "4i", 0, 0, 0.147], ["O", "2b", 0, 0.5, 0.5], ["O", "4j", 0.5, 0, 0.3042]], "relaxed_in": "r²SCAN+U (U = 1.4 eV on Ti)", "starting_structure": "a calculated one from the Open Quantum Materials Database"}, "ground_state": {"method": "r²SCAN+U", "program": "our DFT code", "energy_above_hull_meV_per_atom": 0, "magnetic_order": "antiferromagnetic"}, "run_times": {"this_property": ["Our DFT code, r²SCAN+U single point with Bader charges (20 atoms, 168 k-points, spin-polarised): 26 s on 16 vCPUs (AMD EPYC)."]}}